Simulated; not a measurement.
{"title": "A matched pair for the selective deposition of Ru: Ru(EtCp)₂, with SiMe₃(NMe₂) as the inhibitor, on Ru(0001) and on bare HfO₂", "precursor": "Ru(EtCp)₂ [bis(ethylcyclopentadienyl)ruthenium]", "inhibitor": "SiMe₃(NMe₂) [(dimethylamino)trimethylsilane]", "co-reactant": "H₂ [hydrogen]", "series": ["Selective deposition: Ru(EtCp)₂ [bis(ethylcyclopentadienyl)ruthenium], after SiMe₃(NMe₂) [(dimethylamino)trimethylsilane], on two surfaces. The first is bare Ru(0001), and the second is each member in turn"], "method": "Plane-wave PAW DFT, on periodic slabs. Learned potentials quenched any glass and proposed the poses and paths, and r²SCAN+rVV10 refined the lowest, so it gives the structures, bond lengths and charges. The other functionals' energies are single points on those structures, with hybrids only where the slab has a gap. A lower pose or path may exist, and only a few sorts of first reaction were searched. On a layer those were up to three sorts at what is left of the surface, and one attack on the inhibitor.", "known_errors": "Such calculations failed our test of whether they predict a measured selectivity. A kinetic rule, which we fixed beforehand, turned their energies into a call of growth on one surface, on the other, or with no selectivity. It was right for 22 of 50 published cases (44%), where always saying “no selectivity” is right for 25. Of the 25 selective cases it got 6 and had 3 backwards, and it called 9 of the other 25 selective. Where all the functionals agreed it was right for 19 of 38. On 24 further cases it got 11, as does that same guess. This tests the slabs, the energies and that rule together, and says nothing of any one energy's accuracy. The simpler comparisons of rates that are given here weren't tested themselves, and neither they nor the methods' agreement should be read as a forecast of whether or where a film grows. Each surface is one small, ideal patch, which is taken to stay as it is. A rate is that of the most reactive site that was found, however scarce, so a face with few such sites can seem as reactive as one with many. Steps, grain boundaries, dirt, later reactions, the precursor's decomposition in the gas and the growth of nuclei are left out, so a ratio of first steps' rates isn't a film's selectivity. This method's transition states missed our check against measurements: r²SCAN+rVV10 put 18 of 19, mostly of small molecules on silicon and metals, lower against the gas than experiments do, and was off by 0.38 eV on average (76% of their mean size, or 3.7 decades in a rate at 250 °C), and rev-vdW-DF2 by 0.30 eV (59%). A second check judged r²SCAN+rVV10's mean errors by pass marks that we fixed beforehand. Its measurements are mostly of small molecules, and its desorptions mostly of weakly bound ones, near 200 K. The 55 free-energy barriers to desorption from metals were 22% off, mostly too high, which passes, but is no better than guessing one value for all (rev-vdW-DF2 was 30% off, mostly too low, and misses). Without Au and Ag r²SCAN+rVV10's error is 32%, which would miss. The 31 on bare oxides and graphite were 18% off, which passes (rev-vdW-DF2 was 29% off, and misses). The 20 prefactors of desorption were 1.5 decades off, mostly too high, which only just passes, but is no better than guessing one value for all. The 16 free-energy barriers to a first reaction on metals were 26% off, mostly too low, which misses (rev-vdW-DF2 was 26% off, mostly too low, and misses). The 14 free-energy barriers to a layer's decomposition on metals were 51% off, mostly too high, which misses, and is no better than guessing one value for all (rev-vdW-DF2 was 50% off, and misses). The worst was four times too high, in a perfect layer that left its fragments no free site, and 3 more layers gave no value. The 10 chances that a precursor reacts at a collision were 4.2 decades off, too high in 8, which misses, and is no better than guessing one value for all (rev-vdW-DF2 was 4.0 decades off, too high in 8, and misses). About half of those references are our estimates from the dose that saturates a face, whereas the calculation is for its best site. The 12 chances that H₂ or CH₄ reacts at a collision with a metal were 1.6 decades off, too high in 12, which passes (rev-vdW-DF2 was 1.0 decades off, too high in 10, and passes). The 43 full layers' densities were 27% off, which misses. On metals the outcome was right for 42 of 43 molecules that react on heating, and 18 of 27 that leave whole, which misses. Another 5 of its slowest cases hadn't ended. No rate was checked for a precursor of Mo, Ru or Hf, on a native oxide, or for any precursor on a layer.", "definitions": "Energies are electronic ones, in eV, with no zero-point term. A binding energy, a top and a reaction energy count from the surface and the molecule apart, and are negative where they lie lower. A reaction's top is its highest saddle, or what stands in for one, and its products may lie higher still. Its barrier is that top above the whole molecule's bound state, as it's given. No barrier was searched between that state and the gas or a path's start, so the desorption barrier is taken as the binding's size. A reaction's values are those of the site where its path was followed, and its product may lie lower at another. A table of the fastest reaction's rates takes each method's own fastest at each temperature. But on a layer each reaction's way in from the gas was followed too, and gives the top where it's the harder step. A layer's loss counts from the intact layer, with any co-reactant apart. It's that of one of the better-held molecules, so a weaker one may go sooner, and the last ones later. A method that has no value for it is given r²SCAN+rVV10's in the fates. Those and the uptakes are a freshly dosed layer's, before any co-reactant. A star marks what is bound to the surface, and ·H a molecule or ligand that has taken up a hydrogen.", "rates": {"about": "Rates are by transition-state theory, from each named method's energies on r²SCAN+rVV10's structures, with a value for each temperature. The spread is the range of the methods' logarithms. rev-vdW-DF2 and optB88-vdW are close kin, so their agreement shows little. Gases are ideal, with their translation, rigid rotation, symmetry number and spin. Calculated vibrations are r²SCAN+rVV10's harmonic ones, of the whole molecule and of the surface's light atoms that it engages. A small imaginary one counts as real, and any under 50 cm⁻¹ is raised to that. Estimated vibrations come from a rule of ours, which turns a gas's rigid motions into soft vibrations and is fitted to calculated ones, so their prefactors are only typical ones. On 919 calculated states, most of them outside that fit, it misses the free energy's thermal part by 12% on average (about 13-fold in a rate at 280 °C), and by far more with bulky ligands, so it's shifted to match a like calculated state where there is one. For a bulky precursor that is bonded or reacting on an insulator's layer, that shift instead comes from fits of ours to how tightly its structure is held, made on about 4,000 calculated states. With each face left out in turn, they miss those states' thermal part by 5% on average (about threefold in a rate at 250 °C). They're less sure in the most crowded states, and at a top that is no saddle. On a conductor's layer the same fits are used, and are less sure, since they were made on insulators. They're corrected there by half of their mean miss on the clean face, for that precursor or else for others. Every site is taken to cover 0.2 nm², to match the calculated one, to ignore its neighbours and to trap each molecule that strikes it while it's empty. Desorption follows from that by detailed balance. “At once” marks a constant over kT/h, about 10¹³ s⁻¹, where this theory fails and no spread is given. A reaction's rate is how fast an unreacted site is converted for good, if that were its only reaction. A product can fall back until its by-product leaves, or until a further step uses it up, which is assumed to take a second. Only the time that a site spends unreacted is counted, so a rate can exceed that step's. A layer's group that leaves as a molecule counts as lost only once it's in the gas. An H atom that splits off an arriving molecule on a metal is assumed not to return. The rate includes the wait for a molecule, so it can't exceed the collisions, and methods that all reach that limit may still differ on the barrier. Tunnelling, other conformers and a weakly bound molecule's free gliding are left out, so the spread isn't the whole error. These are single steps on an ideal face, and not rates of growth.", "celsius": [150, 250, 350], "pressures_Pa": {"precursor": 10, "inhibitor": 100, "co-reactant": 100}}, "surfaces": {"Ru(0001)": {"is": "bare Ru(0001)", "work_function_eV": {"r²SCAN+rVV10": 5.15}}, "bare HfO₂": {"is": "bare amorphous HfO₂", "note": "This is one patch of 1.2 nm² of one glass, whose sites differ from each other and from other patches'.", "slab's_band_edges_from_the_vacuum_eV": {"r²SCAN+rVV10": {"highest_filled": -7.09, "lowest_empty": -2.8}, "HSE06-D3(BJ)": {"highest_filled": -7.79, "lowest_empty": -2.43}}}}, "precursor_on_the_clean_surfaces": {"Ru(0001)": {"cell": "1.01 nm², 64 atoms before the gas, 3×3 k-points and 510 eV", "doubts": ["Some of these results are doubtful; see the notes after them."], "whole_molecule": {"held_by": "3 bonds between its Ru and the face's Ru and 5 bonds between its C and the face's Ru", "shortest_distances_Å": {"its Ru to the face's Ru": 2.56, "its C to the face's Ru": 2.14}, "its_most_stretched_bond": "Ru–C, by 114%", "bader_charge_of_the_bound_molecule_e": -0.38, "binding_energy_eV": {"r²SCAN+rVV10": -3.15, "rev-vdW-DF2": -2.7}, "vibrations": "calculated", "desorption": {"log10_prefactor_per_second_at_250_C": 18.1, "log10_rate_constant_per_second": {"r²SCAN+rVV10": [-20.3, -13.0, -8.0], "rev-vdW-DF2": [-15.0, -8.6, -4.3], "optB88-vdW": [-14.0, -7.9, -3.7], "spread": [6.3, 5.1, 4.3]}}}, "fastest_reaction_by_r²SCAN+rVV10_at_250_C": {"equation": "Ru(EtCp)₂ → C₁₄H₁₇Ru* + H*, by C–H scission", "doubts": ["Its top is the highest structure on the lowest way through all that DFT's search calculated, and may be no true saddle.", "Some of these results are doubtful; see the notes after them."], "sort": "scission of one of its C–H bonds", "lengths_at_its_top_Å": {"C–H, parting": 1.44}, "bader_charge_of_the_gas's_atoms_at_its_end_e": -0.59, "barrier_eV": {"r²SCAN+rVV10": 0.21, "rev-vdW-DF2": 0.18, "optB88-vdW": 0.22, "spread": "0.04 eV (19%)"}, "reaction_energy_eV": {"r²SCAN+rVV10": -3.94, "rev-vdW-DF2": -3.44, "optB88-vdW": -3.31, "spread": "0.63 eV (16%)"}, "vibrations": "calculated", "log10_prefactor_per_second_at_250_C": 13.0, "notes_on_the_results": {"doubts": ["An approximate top stands in for its transition state, so its rate is rough.", "On its path the molecule comes near its periodic image, so the values include that contact."]}}, "log10_rate_of_the_fastest_reaction_per_site_per_second": {"r²SCAN+rVV10": [4.2, 4.1, 4.1], "rev-vdW-DF2": [4.2, 4.1, 4.1], "optB88-vdW": [4.2, 4.1, 4.1], "spread": [0.0, 0.0, 0.0]}, "other_reactions": [{"equation": "Ru(EtCp)₂ → Ru(EtCp)* + EtCp*", "no_result": "DFT followed it, but its top, its product or its rate was unsound, so its values are left out. As calculated it wasn't clearly faster than those that are given, though it might be."}], "notes_on_the_results": {"doubts": ["The bound molecule comes within 2.3 Å of its periodic image, so its energy includes that contact.", "The bound molecule has a bond far longer than in the gas (Ru–C, by 114%), so it's only loosely called whole. Its binding, and the barriers that count from it, are those of a molecule that has already opened or partly come apart."]}}, "bare HfO₂": {"cell": "1.19 nm², 93 atoms before the gas, 1×1 k-points and 540 eV", "doubts": ["Some of these results are doubtful; see the notes after them."], "whole_molecule": {"held_by": "2 bonds between its C and the face's Hf", "shortest_distances_Å": {"its C to the face's Hf": 2.6}, "bader_charge_of_the_bound_molecule_e": 0.08, "binding_energy_eV": {"r²SCAN+rVV10": -1.51, "rev-vdW-DF2": -1.23, "optB88-vdW": -1.5, "HSE06-D3(BJ)": -1.67, "ωB97M-V": -1.56, "spread": "0.44 eV (29%)"}, "vibrations": "calculated", "desorption": {"log10_prefactor_per_second_at_250_C": 17.6, "log10_rate_constant_per_second": {"r²SCAN+rVV10": [0.8, 4.0, 6.2], "rev-vdW-DF2": [4.1, 6.7, 8.4], "optB88-vdW": [0.9, 4.1, 6.3], "HSE06-D3(BJ)": [-1.1, 2.4, 4.9], "ωB97M-V": [0.1, 3.5, 5.7], "spread": [5.2, 4.3, 3.5]}}}, "fastest_reaction_by_r²SCAN+rVV10_at_250_C": {"equation": "Ru(EtCp)₂ → Ru(EtCp)* + EtCp*", "doubts": ["Some of these results are doubtful; see the notes after them."], "sort": "scission of its Ru–EtCp bond", "lengths_at_its_top_Å": {"Ru–C, parting": 2.79, "Ru–O, forming": 3.02, "C–Hf, forming": 2.63}, "bader_charge_of_the_gas's_atoms_at_its_end_e": 0.11, "barrier_eV": {"r²SCAN+rVV10": 2.43, "rev-vdW-DF2": 2.44, "optB88-vdW": 2.34, "HSE06-D3(BJ)": 2.51, "ωB97M-V": 2.65, "spread": "0.31 eV (13%)"}, "reaction_energy_eV": {"r²SCAN+rVV10": -1.19, "rev-vdW-DF2": -0.68, "optB88-vdW": -1.13, "HSE06-D3(BJ)": -1.46, "ωB97M-V": -1.3, "spread": "0.78 eV (66%)"}, "vibrations": "calculated", "log10_prefactor_per_second_at_250_C": 13.2, "notes_on_the_results": {"doubts": ["Another proposed path, which might be lower, came to nothing in DFT.", "Its reaction energy is that of a lower form of the product, to which no way was calculated."]}}, "log10_rate_of_the_fastest_reaction_per_site_per_second": {"r²SCAN+rVV10": [-15.4, -10.2, -8.3], "rev-vdW-DF2": [-15.8, -12.6, -10.8], "optB88-vdW": [-14.3, -9.4, -7.7], "HSE06-D3(BJ)": [-16.4, -10.8, -7.7], "ωB97M-V": [-18.0, -12.1, -9.6], "spread": [3.7, 3.2, 3.1]}, "notes_on_the_results": {"doubts": ["The bound molecule comes within 2.7 Å of its periodic image, so its energy includes that contact."]}}}, "inhibitor_on_the_clean_surfaces": {"Ru(0001)": {"cell": "1.01 nm², 64 atoms before the gas, 3×3 k-points and 510 eV", "whole_molecule": {"held_by": "1 bond between its N and the face's Ru", "shortest_distances_Å": {"its N to the face's Ru": 2.35}, "its_most_stretched_bond": "Si–N, by 5%", "bader_charge_of_the_bound_molecule_e": 0.03, "binding_energy_eV": {"r²SCAN+rVV10": -1.45, "rev-vdW-DF2": -1.1, "optB88-vdW": -1.15, "spread": "0.35 eV (24%)"}, "vibrations": "calculated", "desorption": {"log10_prefactor_per_second_at_250_C": 18.7, "log10_rate_constant_per_second": {"r²SCAN+rVV10": [1.7, 5.0, 7.2], "rev-vdW-DF2": [5.9, 8.4, 10.0], "optB88-vdW": [5.3, 7.9, 9.6], "spread": [4.2, 3.4, 2.8]}}}, "fastest_reaction_by_r²SCAN+rVV10_at_250_C": {"equation": "SiMe₃(NMe₂) → C₅H₁₄NSi* + H*, by C–H scission", "doubts": ["Some of these results are doubtful; see the notes after them."], "sort": "scission of one of its C–H bonds", "lengths_at_its_top_Å": {"C–H, parting": 1.45}, "bader_charge_of_the_gas's_atoms_at_its_end_e": -0.6, "barrier_eV": {"r²SCAN+rVV10": 0.3, "rev-vdW-DF2": 0.34, "optB88-vdW": 0.47, "spread": "0.17 eV (57%)"}, "top_eV": {"r²SCAN+rVV10": -1.16, "rev-vdW-DF2": -0.77, "optB88-vdW": -0.69, "spread": "0.47 eV (41%)"}, "reaction_energy_eV": {"r²SCAN+rVV10": -2.25, "rev-vdW-DF2": -1.81, "optB88-vdW": -1.68, "spread": "0.57 eV (25%)"}, "vibrations": "calculated", "log10_prefactor_per_second_at_250_C": 12.0, "notes_on_the_results": {"doubts": ["Its reaction energy is that of a lower form of the product, to which no way was calculated."]}}, "log10_rate_of_the_fastest_reaction_per_site_per_second": {"r²SCAN+rVV10": [5.4, 5.3, 5.3], "rev-vdW-DF2": [5.4, 5.3, 5.1], "optB88-vdW": [5.4, 5.2, 4.7], "spread": [0.0, 0.1, 0.6]}, "other_reactions": [{"equation": "SiMe₃(NMe₂) → SiMe₃* + NMe₂*", "doubts": ["Some of these results are doubtful; see the notes after them."], "r²SCAN+rVV10": {"reaction_energy_eV": -2.14}, "notes_on_the_results": {"doubts": ["No path was found.", "On its path the molecule comes near its periodic image, so the values include that contact.", "Its reaction energy is that of a lower form of the product, to which no way was calculated."]}}]}, "bare HfO₂": {"cell": "1.19 nm², 93 atoms before the gas, 1×1 k-points and 540 eV", "whole_molecule": {"held_by": "1 bond between its N and the face's Hf", "shortest_distances_Å": {"its N to the face's Hf": 2.37}, "its_most_stretched_bond": "Si–N, by 6%", "bader_charge_of_the_bound_molecule_e": 0.08, "binding_energy_eV": {"r²SCAN+rVV10": -1.8, "rev-vdW-DF2": -1.54, "optB88-vdW": -1.76, "HSE06-D3(BJ)": -1.94, "ωB97M-V": -1.91, "spread": "0.40 eV (22%)"}, "vibrations": "calculated", "desorption": {"log10_prefactor_per_second_at_250_C": 19.0, "log10_rate_constant_per_second": {"r²SCAN+rVV10": [-0.8, 3.0, 5.6], "rev-vdW-DF2": [2.3, 5.5, 7.7], "optB88-vdW": [-0.3, 3.4, 5.9], "HSE06-D3(BJ)": [-2.4, 1.7, 4.5], "ωB97M-V": [-2.1, 2.0, 4.7], "spread": [4.7, 3.8, 3.2]}}}, "fastest_reaction_by_r²SCAN+rVV10_at_250_C": {"equation": "SiMe₃(NMe₂) → SiMe₃* + NMe₂*", "doubts": ["Some of these results are doubtful; see the notes after them."], "sort": "scission of its Si–NMe₂ bond", "lengths_at_its_top_Å": {"Si–N, parting": 2.3, "Si–O, forming": 1.78, "N–Hf, forming": 2.21}, "bader_charge_of_the_gas's_atoms_at_its_end_e": 0.28, "barrier_eV": {"r²SCAN+rVV10": 0.79, "rev-vdW-DF2": 0.89, "optB88-vdW": 0.88, "HSE06-D3(BJ)": 0.8, "ωB97M-V": 0.74, "spread": "0.15 eV (19%)"}, "top_eV": {"r²SCAN+rVV10": -1.01, "rev-vdW-DF2": -0.65, "optB88-vdW": -0.89, "HSE06-D3(BJ)": -1.14, "ωB97M-V": -1.17, "spread": "0.52 eV (51%)"}, "reaction_energy_eV": {"r²SCAN+rVV10": -2.64, "rev-vdW-DF2": -2.24, "optB88-vdW": -2.5, "HSE06-D3(BJ)": -2.84, "ωB97M-V": -2.77, "spread": "0.60 eV (23%)"}, "vibrations": "calculated", "log10_prefactor_per_second_at_250_C": 11.1, "notes_on_the_results": {"doubts": ["A path with a saddle 0.20 eV lower was passed over, for its poorer product or its other stages.", "Its reaction energy is that of a lower form of the product, to which no way was calculated."]}}, "log10_rate_of_the_fastest_reaction_per_site_per_second": {"r²SCAN+rVV10": [2.0, 3.7, 4.4], "rev-vdW-DF2": [0.8, 2.4, 1.7], "optB88-vdW": [0.9, 2.9, 3.5], "HSE06-D3(BJ)": [1.8, 3.6, 4.6], "ωB97M-V": [2.5, 4.2, 4.9], "spread": [1.7, 1.8, 3.2]}}}, "inhibitor_layers": {"Ru(0001)": {"form": "a layer of SiC₅H₁₄N from SiMe₃(NMe₂), held by C–Ru and N–Ru bonds (SiMe₃(NMe₂) → SiC₅H₁₄N* + ½ H₂)", "molecules_in_the_cell": 3, "molecules_per_nm2": 1.9, "height_Å": 5.4, "bonds_to_the_face": {"C–Ru": {"for_each_molecule": 3.0, "mean_Å": 2.33}, "N–Ru": {"for_each_molecule": 1.0, "mean_Å": 2.34}}, "share_of_the_face_hidden_from_above": 0.8, "widest_opening_from_above_Å": 1.8, "widest_opening_with_one_missing_Å": 7.6, "loss_by_heat": {"equation": "C₅H₁₄NSi* → CH₂* + C₄H₁₂NSi*", "doubts": ["Only the scission of one of each molecule's Si–C bonds was searched. Its other bonds may part far sooner.", "Some of these results are doubtful; see the notes after them."], "top_eV": {"r²SCAN+rVV10": 0.25, "rev-vdW-DF2": 0.23, "optB88-vdW": 0.3, "spread": "0.07 eV (28%)"}, "reaction_energy_eV": {"r²SCAN+rVV10": -0.73, "rev-vdW-DF2": -0.68, "optB88-vdW": -0.59, "spread": "0.14 eV (19%)"}, "vibrations": "calculated and estimated", "log10_rate_of_crossing_its_top_per_molecule_per_second": {"r²SCAN+rVV10": [10.1, 10.6, 11.0], "rev-vdW-DF2": [10.3, 10.8, 11.1], "optB88-vdW": [9.4, 10.1, 10.5], "spread": [0.9, 0.7, 0.6]}, "notes_on_the_results": {"doubts": ["By r²SCAN+rVV10 at 250 °C its product mostly falls back, so its rate of crossing is an upper limit on its decomposing by this path.", "Another proposed path, which might be lower, came to nothing in DFT.", "In C₅H₁₄NSi* → CH₂* + C₄H₁₂NSi* nothing was followed to the gas. Its products were reached by no joined path, and may still lie far above their lowest places. So the molecule may decompose nearly as fast as it crosses that top.", "Its reaction energy is that of a lower form of the product, to which no way was calculated."]}}, "loss_by_H₂": {"equation": "C₅H₁₄NSi* + H₂ → SiMe₃(NMe₂) + H*", "doubts": ["Some of these results are doubtful; see the notes after them."], "top_eV": {"r²SCAN+rVV10": -0.13, "rev-vdW-DF2": 0.01, "optB88-vdW": 0.06, "spread": "0.19 eV (146%)"}, "reaction_energy_with_the_by_product_in_the_gas_eV": {"r²SCAN+rVV10": 0.61, "rev-vdW-DF2": 0.45, "optB88-vdW": 0.54, "spread": "0.16 eV (26%)"}, "vibrations": "calculated", "log10_rate_per_molecule_per_second": {"r²SCAN+rVV10": [-1.6, 2.5, 4.5], "rev-vdW-DF2": [1.6, 3.6, 3.9], "optB88-vdW": [2.0, 3.4, 3.5], "spread": [3.6, 1.1, 1.0]}, "notes_on_the_results": {"doubts": ["Its path passes through a minimum at -1.14 eV in r²SCAN+rVV10, and its rate includes the wait there, with another state's vibrations standing in for that minimum's.", "This is of H₂'s binding. The face has rearranged under the bound molecule, in that 2 of its Ru–C and 1 of its Ru–H bonds parted. The binding includes that, and no barrier to it was searched for.", "This is of H₂'s binding. The bound molecule has a bond far longer than in the gas (H–H, by 31%), so it's only loosely called whole.", "The layer is crowded, in that its weakest molecule gains 0.4 eV less than a lone one in r²SCAN+rVV10. Any one molecule's loss can relieve that, so a fast loss may only thin the layer."]}}}, "bare HfO₂": {"form": "a layer of SiC₃H₉ and C₂H₆N from SiMe₃(NMe₂), held by Si–O bonds (SiMe₃(NMe₂) → SiC₃H₉* + C₂H₆N*)", "doubts": ["Some of these results are doubtful; see the notes after them."], "molecules_in_the_cell": 1, "molecules_per_nm2": 0.8, "height_Å": 3.9, "bonds_to_the_face_of_its_largest_fragment": {"Si–O": {"for_each_molecule": 1.0, "mean_Å": 1.68}}, "share_of_the_face_hidden_from_above": 0.43, "widest_opening_from_above_Å": 6.2, "notes_on_the_results": {"doubts": ["The layer that we call full hides 43% of the face, not counting the face's own groups, and has an opening 6.2 Å wide. One more molecule can be added, and only our criterion on its energy stops the layer there.", "Its first molecule's energy is -2.20 eV in r²SCAN+rVV10, where the separate calculation of its reactions on the clean face gave -2.64, at another site or in another pose or cell."]}}}, "precursor_on_a_full_layer": {"Ru(0001)": {"note": "These take the layer as given, though r²SCAN+rVV10 doesn't show it to stay at 150 or 250 or 350 °C.", "cell": "1.57 nm², with 163 atoms in the slab and its layer, 2×2 k-points and a cutoff of 510 eV", "not_searched": ["The clean face's reaction Ru(EtCp)₂ → Ru(EtCp)* + EtCp* wasn't searched here."], "whole_molecule": {"held_by": "no bond or hydrogen bond, going by distances", "shortest_distances_Å": {"its H to an inhibitor's H": 2.06}, "height_of_its_Ru_above_the_undisturbed_layer's_highest_heavy_atom_Å": 2.9, "bader_charge_of_the_bound_molecule_e": -0.01, "binding_energy_eV": {"r²SCAN+rVV10": -0.63, "rev-vdW-DF2": -0.56, "optB88-vdW": -0.82, "spread": "0.26 eV (41%)"}, "vibrations": "estimated", "desorption": {"log10_rate_constant_per_second": {"r²SCAN+rVV10": [12.0, "at once", "at once"], "rev-vdW-DF2": [12.8, "at once", "at once"], "optB88-vdW": [9.8, 11.4, 12.5], "spread": [3.0, null, null]}}}, "fastest_reaction_by_r²SCAN+rVV10_at_250_C": {"equation": "Ru(EtCp)₂ → C₁₄H₁₇Ru* + H*, by C–H scission", "doubts": ["Some of these results are doubtful; see the notes after them."], "sort": "scission of one of its C–H bonds", "lengths_at_its_top_Å": {"C–H, parting": 1.51}, "reaction_energy_eV": {"r²SCAN+rVV10": -0.47, "rev-vdW-DF2": -0.14, "optB88-vdW": -0.47, "spread": "0.33 eV (70%)"}, "vibrations": "estimated", "log10_prefactor_per_second_at_250_C": 12.6, "notes_on_the_results": {"doubts": ["By r²SCAN+rVV10 at 250 °C its H could return within a second, so its rate holds only if that H is carried off.", "The search moved inhibitors by up to 2.6 Å across the face, and the energies include that. No barrier to those moves was calculated, so the layer may block more than this shows."]}}, "log10_rate_of_the_fastest_reaction_per_site_per_second": {"r²SCAN+rVV10": [-1.5, -1.6, -1.6], "rev-vdW-DF2": [-4.8, -4.3, -3.8], "optB88-vdW": [-1.3, -1.4, -1.4], "spread": [3.5, 2.9, 2.4]}}, "bare HfO₂": {"cell": "1.19 nm², with 115 atoms in the slab and its layer, 1×1 k-points and a cutoff of 540 eV", "not_searched": ["The products of scission of its Ru–EtCp bond didn't keep their bonds as DFT relaxed them."], "whole_molecule": {"held_by": "no bond or hydrogen bond, going by distances", "shortest_distances_Å": {"its C to the face's Hf": 3.17}, "height_of_its_Ru_above_the_undisturbed_layer's_highest_heavy_atom_Å": 0.3, "bader_charge_of_the_bound_molecule_e": 0.0, "binding_energy_eV": {"r²SCAN+rVV10": -1.13, "rev-vdW-DF2": -0.93, "optB88-vdW": -1.3, "HSE06-D3(BJ)": -1.35, "spread": "0.42 eV (37%)"}, "vibrations": "estimated", "desorption": {"log10_prefactor_per_second_at_250_C": 18.2, "log10_rate_constant_per_second": {"r²SCAN+rVV10": [6.1, 8.5, 10.0], "rev-vdW-DF2": [8.5, 10.4, 11.6], "optB88-vdW": [4.1, 6.8, 8.6], "HSE06-D3(BJ)": [3.5, 6.4, 8.3], "spread": [5.0, 4.0, 3.3]}}}, "log10_rate_of_the_fastest_reaction_per_site_per_second": {"rev-vdW-DF2": [-33.5, -27.2, -22.9], "optB88-vdW": [-28.7, -23.0, -19.4], "HSE06-D3(BJ)": [-33.0]}}}, "precursor_on_a_layer_with_one_molecule_missing": {"Ru(0001)": {"note": "These take the layer as given, though r²SCAN+rVV10 doesn't show it to stay at 150 or 250 or 350 °C.", "cell": "1.57 nm², with 142 atoms in the slab and its layer, 2×2 k-points and a cutoff of 510 eV", "not_searched": ["No further reaction was searched, since in the learned potential the precursor reacts freely with the face itself."], "whole_molecule": {"held_by": "bonding of its Ru to the face's Ru, bonding of its H to the face's Ru and bonding of its C to the face's Ru", "shortest_distances_Å": {"its H to the face's Ru": 1.79, "its Ru to the face's Ru": 2.47}, "height_of_its_Ru_above_the_undisturbed_layer's_highest_heavy_atom_Å": -2.6, "bader_charge_of_the_bound_molecule_e": -0.33, "binding_energy_eV": {"r²SCAN+rVV10": -0.91, "rev-vdW-DF2": -0.58, "optB88-vdW": -0.83, "spread": "0.33 eV (36%)"}, "vibrations": "estimated", "desorption": {"log10_prefactor_per_second_at_250_C": 18.0, "log10_rate_constant_per_second": {"r²SCAN+rVV10": [6.7, 8.9, 10.3], "rev-vdW-DF2": [10.6, 12.0, 13.0], "optB88-vdW": [7.6, 9.6, 10.9], "spread": [3.9, 3.1, 2.7]}}}, "fastest_reaction_by_r²SCAN+rVV10_at_250_C": {"equation": "Ru(EtCp)₂ → C₁₄H₁₇Ru* + H*, by C–H scission", "doubts": ["Some of these results are doubtful; see the notes after them."], "sort": "scission of one of its C–H bonds", "lengths_at_its_top_Å": {"C–H, parting": 1.4}, "barrier_eV": "Its top lies below the bound state that is given.", "top_eV": {"r²SCAN+rVV10": -1.06, "rev-vdW-DF2": -0.71, "optB88-vdW": -0.91, "spread": "0.35 eV (33%)"}, "reaction_energy_eV": {"r²SCAN+rVV10": -1.36, "rev-vdW-DF2": -0.99, "optB88-vdW": -1.31, "spread": "0.37 eV (27%)"}, "vibrations": "estimated", "notes_on_the_results": {"doubts": ["By r²SCAN+rVV10 at 250 °C its H could return within a second, so its rate holds only if that H is carried off.", "Its saddle wasn't followed down to the reactants and the products."]}}, "log10_rate_of_the_fastest_reaction_per_site_per_second": {"r²SCAN+rVV10": [4.2, 4.1, 4.1], "rev-vdW-DF2": [4.2, 4.1, 4.1], "optB88-vdW": [4.2, 4.1, 4.1], "spread": [0.0, 0.0, 0.0]}}, "bare HfO₂": "The cell holds one molecule, so this is the clean surface."}, "comparison": {"about": "These are calculated steps on ideal slabs, and no forecast of whether or where a film grows, even where the methods agree. A rule that we built on such steps called 22 of 50 published cases of selective deposition rightly (44%), where always saying “no selectivity” gets 25. What follows comes from the same states as the rates above. The precursor's uptake is how often an empty site gains it for at least a second. Where the bound molecule stays that long, every collision is assumed to count, less any that a calculated saddle before that state turns back. Otherwise it's the collisions times the chance of its likeliest reaction that leaves its central atom there. It has a range where a product can fall back or carry that atom off, or where the whole molecule, if it ignored its neighbours, would fill most sites but leaves within a second, as the further step that uses that state up takes a second or no time. Where r²SCAN+rVV10 has a by-product leave within that second, its calculated exit is the further step, and gives no range. By our own criterion the inhibitor stays where a lone molecule takes the layer's form within 100 s at 100 Pa, and then can't return to the gas within a second. A form that loses an H to a metal, or an acidic one to a bare metallic nitride's N or a metal's adsorbed O (whose hop to the metal is assumed), stays instead unless it's over 0.2 eV uphill in free energy, with that H adsorbed or gone as H₂ at 0.1 Pa, and always where we lack the H's energy. The layer is then taken to be complete, unless heat removes one of its molecules, or takes one over the top of a scission on a metal (other than a β hydrogen's), within a second, which may only thin it, and the precursor then has no rate. Nor has it where a form that wouldn't last crosses such a top, or loses one of two fragments other than H, sooner than it returns to the gas. Otherwise, where no form stays the surface is taken to be clean, though a few molecules may still break there, and where only another form does, whose layer wasn't calculated, the precursor has no rate. A layer is full by our own cut-off on what a further molecule gains, and a missing molecule's site is as it was before the inhibitor came. Further bonds, cross-links and reactions of a molecule's leftover ligands are left out, and only a few sorts of loss were searched. A form that has given off a by-product is assumed not to return, though on a hydroxylated oxide it might, by taking a neighbouring OH's proton.", "the_inhibitor's_fate": {"Ru(0001)": {"note": "These leave out a possible way of decomposing, which wasn't searched.", "r²SCAN+rVV10": ["thins or decomposes", "thins or decomposes", "thins or decomposes"], "rev-vdW-DF2": ["thins or decomposes", "thins or decomposes", "thins or decomposes"], "optB88-vdW": ["thins or decomposes", "thins or decomposes", "thins or decomposes"]}, "bare HfO₂": {"note": "These leave out its decomposition, which has no calculated rate.", "r²SCAN+rVV10": ["stays", "stays", "stays"], "rev-vdW-DF2": ["stays", "stays", "stays"], "optB88-vdW": ["stays", "stays", "stays"], "HSE06-D3(BJ)": ["stays", "stays", "stays"], "ωB97M-V": ["stays", "stays", "stays"]}}, "log10_of_the_precursor's_uptake_on_Ru(0001)_over_that_on_bare HfO₂": {"without the inhibitor": {"r²SCAN+rVV10": ["0.0 to 16.2", "0.0 to 14.0", 12.4], "rev-vdW-DF2": ["0.0 to 19.6", 16.7, 14.9], "optB88-vdW": ["0.0 to 15.2", "0.0 to 13.2", 11.8], "spread": [4.4, 16.7, 3.1]}}, "at_250_C": {"the inhibitor": "By r²SCAN+rVV10, on Ru(0001) the inhibitor thins or decomposes, and on bare HfO₂ it stays. On Ru(0001) heat breaks up a better-held molecule of the layer in very roughly 10^-11 s (C₅H₁₄NSi* → CH₂* + C₄H₁₂NSi*, -0.7 eV), though its fragments may rejoin. What that leaves can differ from the calculated gap. On Ru(0001) H₂ removes a better-held molecule of the layer in about 10^-3 s (C₅H₁₄NSi* + H₂ → SiMe₃(NMe₂) + H*, +0.6 eV), which may only thin it, as it's crowded. What that leaves can differ from the calculated gap. On bare HfO₂ the layer that we call full hides only 43% of the face, not counting any groups of the face's own. On bare HfO₂ no rate is given for the layer's loss by heat or H₂.", "without the inhibitor": "By r²SCAN+rVV10, on Ru(0001) the precursor binds by 3.2 eV and stays, and is assumed to be taken up at every collision, which is an upper limit, as any barrier on its way in is left out. On Ru(0001) its bound state already has a bond far longer than in the gas, and so is partly reacted. On bare HfO₂ the precursor is taken up by reacting (Ru(EtCp)₂ → Ru(EtCp)* + EtCp*), at about 10^-10 s⁻¹, or at about 10^4 s⁻¹ if the whole molecule, which fills most sites but leaves within a second, is used up at once. On bare HfO₂ that reaction may have an easier way than the one that is given, so the rate may be too low. Its calculated uptake is left undecided between the two by r²SCAN+rVV10 and optB88-vdW, but at least tenfold faster on Ru(0001) by rev-vdW-DF2."}}, "run_times": {"about": "Measured hours of all the calculations that this pair draws on, most of which other records share. A card is a GPU.", "programs": ["dft", "dft", "PET-MAD-S 1.6.0", "simple-dftd3 1.7"], "r²SCAN+rVV10": {"core_hours": 2227.57, "card_hours": 0.26}, "rev-vdW-DF2": {"core_hours": 174.65}, "optB88-vdW": {"core_hours": 172.79}, "HSE06-D3(BJ)": {"core_hours": 94.77, "card_hours": 0.01}, "ωB97M-V": {"core_hours": 242.1, "card_hours": 0.02}, "searches, and other runs": {"core_hours": 567.81, "card_hours": 0.2}}}